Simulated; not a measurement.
{"subject": "A step of wet etching: the Si–Si bond of SiF₃–SiH(SiH₃)₂, attacked in water by H₂O₂, as an oxidant, with 3 further water molecules", "context": "The cluster is a free molecule that stands for one site of silicon, with no lattice to hold it. The etchant is met in peroxide baths. Clusters and etchants are crossed systematically, so this needn't be a workable etch, and one step's rate isn't a film's etch rate.", "cluster_smiles": "F[Si:1](F)(F)[SiH:2]([SiH3])[SiH3]", "etchant_smiles": "[OH:3][OH:4]", "numbered_atoms": "1 is the centre, 2 leaves it, and 3 or an atom like it attacks, and parts from 4. Protons on N, O, S and halogens are free to move, so the names are of the starting forms.", "total_charge": 0, "method": {"search": "A learned potential (OrbMol-v2), with a correction for the solvent that we fitted to DFT, searched at random for the complexes, intermediates and saddles, with protons passing directly or by way of the other molecules. It kept only paths on which the named etchant breaks the named bond, though a water may bind the centre too, and which leave the cluster's other bonds whole. So an attack by another of the molecules, on another bond or on a capping group may be faster. Most of that search ran on a quicker network that we taught to copy the potential, which then refined the lowest. All structures are closed shells, so no path by way of radicals, or of the solid's own electrons and holes, was searched.", "structures_and_vibrations": "B3LYP-D4 in PySCF, in a C-PCM continuum of water with SMD's radii (but at least 2 Å for metals), then converged the lowest candidates, followed each saddle downhill to both its ends by relaxations in short steps, and gave the vibrations, by differences of its forces. Its basis is def2-SVP on H to F, and def2-TZVP on heavier atoms without the main groups' f functions, with diffuse functions on N, chalcogens and halogens. Every structure, vibration and energy here is from DFT or beyond. ", "energies": "Final energies are single points by PySCF, in the def2-TZVPD basis with density fitting, in SMD's continuum of water at 25 °C, with SMD18's radii for Br and I and at least 2 Å for each metal. Elements past Kr have def2's scalar-relativistic core potentials, and there is no other relativity, no spin–orbit coupling and no counterpoise correction. The second continuum is C-PCM, with 1.2 times the van der Waals radii (1.32 Å for H, and at least 2.4 Å for metals) and no surface tensions. The values in a vacuum are on the same structures. There most ions with two or more negative charges don't bind their last electrons, which only the basis holds in. CCSD(T) is a composite estimate of its basis limit in a vacuum, with ωB97M-V's solvation energy added: Hartree–Fock in quadruple zeta, MP2's correlation extrapolated from triple and quadruple zeta (both by PySCF), and Psi4's DLPNO-CCSD(T) less its local MP2 in triple zeta, with its normal cut-offs, but for a tight one on pairs and looser ones on triples. The bases are jun-cc-pV(n+d)Z for H, B to F and Al to Cl, cc-pwCVnZ for the d block, and aug-cc-pwCVnZ less its highest diffuse shell for the heavier p block, with core potentials from Cu on. The d block's outer cores and the heavier p block's d shells are correlated, and other cores are frozen. On 14 small reactions of ours, the local approximation was 0.014 eV (0.6% of their mean size) from canonical CCSD(T) on average, and at most 0.04 eV (3%), and bound every complex a little too weakly.", "charges_and_bond_orders": "Charges, Wiberg's bond orders (both in intrinsic atomic orbitals) and frontier levels are ωB97M-V's in SMD. Atoms are numbered by their lines in that point's own structure, and angles are in degrees.", "free_energies": "A free energy adds to each method's energy the zero-point and thermal terms of a rigid rotor and harmonic oscillator, with Grimme's free-rotor entropy for soft modes, at 1 mol/L. Each state is the lowest arrangement that was found for it, with no symmetry number or entropy of conformers, so values are for one bond. Changes of conformer and of hydrogen bonds, the moves of protons away from an intermediate's centre or within the reactants' and products' complexes, and a metal's uptake of water are all taken to be fast.", "barriers_and_rates": "The barrier is the largest rise in free energy along the path, from the separate reactants, their complex, or any intermediate that is reached before that rise's top. B3LYP-D4, with estimated thermal terms, judges which minima off the path are so reached. But where such a minimum seemed deep enough to raise the barrier, and its way in lay within about 30 kJ/mol of that top, ωB97M-V at 25 °C settles it for all methods. Every method's barrier is along the path that is lowest by ωB97M-V, which needn't be its own lowest. Rates are Eyring's, with no tunnelling or recrossing. The continuum is that of pure water at 25 °C at every temperature, which is a rough stand-in for a hot or concentrated bath, and its own entropy is counted in the energy. Bringing molecules together costs a gas's entropy here, so a barrier from the separate reactants probably grows too fast with temperature, by roughly 15 kJ/mol in 100 K, and these rates give no reliable activation energy."}, "known_errors": "These calculations missed their check against measurements, in every method. On 31 measured rates of molecules in water, ωB97M-V's barriers are 13 kJ/mol (17%) off on average, which is over a hundredfold in rate. It orders 49 of 53 clearly different pairs of molecules' rates rightly, but its differences are about as far off as the measured ones are large. Against 19 etch rates of Si, Ge and their compounds, each taken as one site's barrier, it's 27 kJ/mol (30%) off, and orders only 16 of 21 clear pairs rightly, so it doesn't predict selectivities. Its 22 activation energies are 30 kJ/mol (51%) too low on average. No molecule tested an oxidation, fluoride's attack on Si, or any bond of Si or Ge but Si–O, and nothing tested HfO₂, ZrO₂, a low-k film or any III–V compound but AlN. For Si–Si and Si–H bonds, ωB97M-V's barriers are 4 kJ/mol (5%) off on average against five etch rates of silicon, in baths with no oxidant. In our oxidations by peroxides, ωB97M-V is on average 14 kJ/mol (about 12% of the barrier) above CCSD(T) at 100 highest saddles whose O–O is over 1.7 Å, by up to 49, but on average level with it at 292 shorter ones. So a barrier with a long O–O is probably too high, and its choice between two mechanisms with unlike O–O lengths is unreliable. The products' complex is the lowest oxidised form that was found, which may lie further steps beyond the last saddle. In our own tests, three new searches in place of the one, with an earlier and less thorough way of following them up, moved 102 barriers by 4 kJ/mol (6%) on average, 13 of them by over 10, and by at most 26. Converging and vibrating the structures again in a triple-zeta basis on every atom moved 21 smaller cases' barriers by 1.2 kJ/mol (1.4%) on average, and by at most 4. The forces leave out the grid's response. Adding it, on a finer grid, moved 34 structures' free energies by 0.3 kJ/mol on average (0.4% of a typical barrier), and by at most 3.", "separate_reactants": {"about": "The zero of every level is the cluster alone at 1 mol/L, and the etchant together with its waters at 1 mol/L, each in the continuum.", "cluster": {"centre": "Si2", "centre's_charge": 1.71, "centre's_neighbours": [{"atoms": "Si2–Si5", "group": "SiH(Si)(Si), which leaves", "length_ang": 2.321, "bond_order": 0.93, "charge": -0.08}, {"atoms": "Si2–F1", "group": "F", "length_ang": 1.605, "bond_order": 0.64, "charge": -0.58, "hydrogen_bonds_accepted": 0, "angle_from_the_leaving_atom": 113}, {"atoms": "Si2–F3", "group": "F", "length_ang": 1.605, "bond_order": 0.65, "charge": -0.57, "hydrogen_bonds_accepted": 0, "angle_from_the_leaving_atom": 114}, {"atoms": "Si2–F4", "group": "F", "length_ang": 1.605, "bond_order": 0.65, "charge": -0.57, "hydrogen_bonds_accepted": 0, "angle_from_the_leaving_atom": 114}], "highest_filled_eV": -10.146, "lowest_empty_eV": 0.851}, "etchant_with_its_waters": {"molecules": "H₂O₂ + 3 H₂O", "highest_filled_eV": -10.452}}, "mechanism": "oxidation in several steps", "lowest_path_found": [{"point": "the reactants' complex", "molecules": "Si₄H₇F₃ + H₂O₂ + 3 H₂O", "free_energy_at_25_C_kJ_per_mol": {"ωB97M-V": 27.7, "PBE0-D3(BJ)": 33.9, "r²SCAN-D4": 27.5, "LC-ωPBE-D3(BJ)": 33.5, "ωB97M-V in C-PCM": 28.4}, "energy_without_thermal_terms_by_ωB97M-V_kJ_per_mol": -28.7, "centre": "Si2", "centre's_charge": 1.68, "centre's_neighbours": [{"atoms": "Si2–Si5", "group": "SiH(Si)(Si), which leaves", "length_ang": 2.323, "bond_order": 0.93, "charge": -0.07}, {"atoms": "Si2–F1", "group": "F", "length_ang": 1.607, "bond_order": 0.64, "charge": -0.57, "hydrogen_bonds_accepted": 0, "angle_from_the_leaving_atom": 118}, {"atoms": "Si2–F3", "group": "F", "length_ang": 1.62, "bond_order": 0.62, "charge": -0.59, "hydrogen_bonds_accepted": 0, "angle_from_the_leaving_atom": 108}, {"atoms": "Si2–F4", "group": "F", "length_ang": 1.61, "bond_order": 0.63, "charge": -0.57, "hydrogen_bonds_accepted": 0, "angle_from_the_leaving_atom": 119}]}, {"point": "saddle 1", "what": "Between the two ends of its descents, Si2–O9 forms and H21 moves from O9 to O12.", "unstable_mode_per_cm": "387i", "that_mode_mostly_changes": ["O12–H21", "O9–H21"], "free_energy_at_25_C_kJ_per_mol": {"ωB97M-V": 35.4, "PBE0-D3(BJ)": 35.4, "r²SCAN-D4": 24.3, "LC-ωPBE-D3(BJ)": 34.2, "ωB97M-V in C-PCM": 39.1}, "energy_without_thermal_terms_by_ωB97M-V_kJ_per_mol": -19.9, "centre": "Si2", "centre's_charge": 1.66, "centre's_neighbours": [{"atoms": "Si2–Si5", "group": "SiH(Si)(Si), which leaves", "length_ang": 2.34, "bond_order": 0.89, "charge": -0.08}, {"atoms": "Si2–F1", "group": "F", "length_ang": 1.674, "bond_order": 0.55, "charge": -0.63, "hydrogen_bonds_accepted": 0, "angle_from_the_leaving_atom": 96}, {"atoms": "Si2–F3", "group": "F", "length_ang": 1.633, "bond_order": 0.6, "charge": -0.59, "hydrogen_bonds_accepted": 0, "angle_from_the_leaving_atom": 125}, {"atoms": "Si2–F4", "group": "F", "length_ang": 1.631, "bond_order": 0.61, "charge": -0.59, "hydrogen_bonds_accepted": 0, "angle_from_the_leaving_atom": 121}, {"atoms": "Si2–O9", "group": "OH(O)", "length_ang": 1.968, "bond_order": 0.35, "charge": -0.42, "hydrogen_bonds_accepted": 0, "angle_from_the_leaving_atom": 89}], "other_changing_bonds": [{"atoms": "O9–H21", "length_ang": 1.193, "bond_order": 0.43}, {"atoms": "O12–H21", "length_ang": 1.222, "bond_order": 0.41}]}, {"point": "intermediate 1", "what": "an adduct", "molecules": "Si₄H₈O₂F₃⁻ + H₃O⁺ + 2 H₂O", "free_energy_at_25_C_kJ_per_mol": {"ωB97M-V": 29.2, "PBE0-D3(BJ)": 27.5, "r²SCAN-D4": 15.4, "LC-ωPBE-D3(BJ)": 30.2, "ωB97M-V in C-PCM": 43.6}, "energy_without_thermal_terms_by_ωB97M-V_kJ_per_mol": -33.6, "centre": "Si2", "centre's_charge": 1.67, "centre's_neighbours": [{"atoms": "Si2–Si5", "group": "SiH(Si)(Si), which leaves", "length_ang": 2.357, "bond_order": 0.84, "charge": -0.1}, {"atoms": "Si2–F1", "group": "F", "length_ang": 1.655, "bond_order": 0.57, "charge": -0.58, "hydrogen_bonds_accepted": 1, "angle_from_the_leaving_atom": 125}, {"atoms": "Si2–F3", "group": "F", "length_ang": 1.637, "bond_order": 0.6, "charge": -0.6, "hydrogen_bonds_accepted": 0, "angle_from_the_leaving_atom": 126}, {"atoms": "Si2–F4", "group": "F", "length_ang": 1.698, "bond_order": 0.5, "charge": -0.64, "hydrogen_bonds_accepted": 0, "angle_from_the_leaving_atom": 89}, {"atoms": "Si2–O9", "group": "O(O)", "length_ang": 1.801, "bond_order": 0.52, "charge": -0.53, "hydrogen_bonds_accepted": 1, "angle_from_the_leaving_atom": 87}]}, {"point": "saddle 2", "what": "Between the two ends of its descents, Si5–O9 forms, Si2–Si5 breaks, O8–O9 breaks and H26 moves from O12 to O8.", "unstable_mode_per_cm": "357i", "that_mode_mostly_changes": ["O8–O9", "Si5–O9"], "free_energy_at_25_C_kJ_per_mol": {"ωB97M-V": 59.2, "PBE0-D3(BJ)": 45.3, "r²SCAN-D4": 10.5, "LC-ωPBE-D3(BJ)": 77.1, "ωB97M-V in C-PCM": 71.1}, "energy_without_thermal_terms_by_ωB97M-V_kJ_per_mol": -0.8, "centre": "Si2", "centre's_charge": 1.76, "centre's_neighbours": [{"atoms": "Si2–Si5", "group": "SiH(Si)(Si), which leaves", "length_ang": 2.45, "bond_order": 0.66, "charge": -0.05}, {"atoms": "Si2–F1", "group": "F", "length_ang": 1.648, "bond_order": 0.56, "charge": -0.59, "hydrogen_bonds_accepted": 1, "angle_from_the_leaving_atom": 96}, {"atoms": "Si2–F3", "group": "F", "length_ang": 1.667, "bond_order": 0.55, "charge": -0.59, "hydrogen_bonds_accepted": 1, "angle_from_the_leaving_atom": 169}, {"atoms": "Si2–F4", "group": "F", "length_ang": 1.644, "bond_order": 0.58, "charge": -0.6, "hydrogen_bonds_accepted": 0, "angle_from_the_leaving_atom": 92}, {"atoms": "Si2–O9", "group": "O(O)", "length_ang": 1.683, "bond_order": 0.71, "charge": -0.57, "hydrogen_bonds_accepted": 0, "angle_from_the_leaving_atom": 75}], "other_changing_bonds": [{"atoms": "Si5–O9", "length_ang": 2.58, "bond_order": 0.14}, {"atoms": "O8–O9", "length_ang": 1.614, "bond_order": 0.8}, {"atoms": "O8–H26", "length_ang": 1.546, "bond_order": 0.18}, {"atoms": "O12–H26", "length_ang": 1.028, "bond_order": 0.65}]}, {"point": "the products' complex", "molecules": "Si₄H₈O₂F₃⁻ + H₃O⁺ + 2 H₂O", "free_energy_at_25_C_kJ_per_mol": {"ωB97M-V": -501.7, "PBE0-D3(BJ)": -481.4, "r²SCAN-D4": -503.4, "LC-ωPBE-D3(BJ)": -496.7, "ωB97M-V in C-PCM": -492.8}, "energy_without_thermal_terms_by_ωB97M-V_kJ_per_mol": -571.0, "centre": "Si2", "centre's_charge": 1.99, "centre's_neighbours": [{"atoms": "Si2–Si5", "group": "SiH(O)(Si)(Si), which leaves", "length_ang": 3.053, "bond_order": 0, "charge": 0.67}, {"atoms": "Si2–F1", "group": "F", "length_ang": 1.639, "bond_order": 0.6, "charge": -0.6, "hydrogen_bonds_accepted": 0}, {"atoms": "Si2–F3", "group": "F", "length_ang": 1.719, "bond_order": 0.49, "charge": -0.64, "hydrogen_bonds_accepted": 0}, {"atoms": "Si2–F4", "group": "F", "length_ang": 1.686, "bond_order": 0.51, "charge": -0.65, "hydrogen_bonds_accepted": 0}, {"atoms": "Si2–O8", "group": "OH", "length_ang": 1.677, "bond_order": 0.68, "charge": -0.87, "hydrogen_bonds_accepted": 1}, {"atoms": "Si2–O9", "group": "O(Si)", "length_ang": 1.671, "bond_order": 0.66, "charge": -0.99, "hydrogen_bonds_accepted": 1}]}], "barrier": {"at_25_C_kJ_per_mol": {"ωB97M-V": 59.2, "PBE0-D3(BJ)": 45.3, "r²SCAN-D4": 27.5, "LC-ωPBE-D3(BJ)": 77.1, "ωB97M-V in C-PCM": 71.1}, "range_over_the_methods_kJ_per_mol": 49.6, "that_range_as_percent_of_ωB97M-V's_barrier": 84, "by_ωB97M-V_it_runs": "from the separate reactants to saddle 2", "its_parts_by_ωB97M-V_kJ_per_mol": {"energy_in_a_vacuum": -27.5, "the_continuum": 26.6, "zero_point_energy": 2.6, "thermal_enthalpy": -2.7, "minus_T_times_entropy": 60.1}, "the_same_rise_by_the_structures'_B3LYP-D4_kJ_per_mol": 46.0}, "rates": [{"celsius": 25, "barrier_by_ωB97M-V_kJ_per_mol": 59.2, "log10_of_the_rate_per_second_with_1_mol_per_L_of_etchant": {"ωB97M-V": 2.4, "PBE0-D3(BJ)": 4.9, "r²SCAN-D4": 8.0, "LC-ωPBE-D3(BJ)": -0.7, "ωB97M-V in C-PCM": 0.3}, "log10_of_the_dilute_rate_constant_from_the_separate_reactants_by_ωB97M-V_L_per_mol_s": 2.4}, {"celsius": 80, "barrier_by_ωB97M-V_kJ_per_mol": 70.4, "log10_of_the_rate_per_second_with_1_mol_per_L_of_etchant": {"ωB97M-V": 2.5, "PBE0-D3(BJ)": 4.5, "r²SCAN-D4": 7.4, "LC-ωPBE-D3(BJ)": -0.2, "ωB97M-V in C-PCM": 0.7}}], "other_minima": [{"point": "intermediate 2", "what": "an adduct", "molecules": "Si₄H₉OF₃ + H₂O₂ + 2 H₂O", "free_energy_at_25_C_kJ_per_mol": {"ωB97M-V": 22.0, "PBE0-D3(BJ)": 21.3, "r²SCAN-D4": 15.5, "LC-ωPBE-D3(BJ)": 19.4, "ωB97M-V in C-PCM": 31.2}, "energy_without_thermal_terms_by_ωB97M-V_kJ_per_mol": -36.3, "centre": "Si2", "centre's_charge": 1.68, "centre's_neighbours": [{"atoms": "Si2–Si5", "group": "SiH(Si)(Si), which leaves", "length_ang": 2.339, "bond_order": 0.88, "charge": -0.09}, {"atoms": "Si2–F1", "group": "F", "length_ang": 1.695, "bond_order": 0.51, "charge": -0.64, "hydrogen_bonds_accepted": 0, "angle_from_the_leaving_atom": 94}, {"atoms": "Si2–F3", "group": "F", "length_ang": 1.735, "bond_order": 0.46, "charge": -0.62, "hydrogen_bonds_accepted": 1, "angle_from_the_leaving_atom": 91}, {"atoms": "Si2–F4", "group": "F", "length_ang": 1.637, "bond_order": 0.61, "charge": -0.59, "hydrogen_bonds_accepted": 0, "angle_from_the_leaving_atom": 123}, {"atoms": "Si2–O11", "group": "OH₂", "length_ang": 1.73, "bond_order": 0.58, "charge": -0.72, "hydrogen_bonds_accepted": 0, "angle_from_the_leaving_atom": 124}], "imaginary_modes_counted_as_real_per_cm": ["20i"]}], "net_reaction": {"about": "That bond's reaction with the neutral reagent, between separate molecules in the continuum with no explicit water, each at 1 mol/L but for water, which is pure. The path's own products may differ from these, as by taking up water. Against eight measured equilibria, ωB97M-V's net reactions are 28 kJ/mol (109%) too favourable for the four in which HF replaces a borate's OH, and 6 (47%) off on average for the rest.", "smiles": "F[Si](F)(F)[SiH]([SiH3])[SiH3] + OO >> F[Si](F)(F)O[SiH]([SiH3])[SiH3] + O", "free_energy_at_25_C_kJ_per_mol": {"ωB97M-V": -509.9, "PBE0-D3(BJ)": -487.4, "r²SCAN-D4": -502.1, "LC-ωPBE-D3(BJ)": -500.4, "CCSD(T)": -523.6, "ωB97M-V in C-PCM": -512.6}, "energy_without_thermal_terms_by_ωB97M-V_kJ_per_mol": -525.5}, "other_saddles_or_held_points": {"about": "These are the structures' own B3LYP-D4 energies, with no thermal terms, above the reactants' complex. None is on the paths above.", "list": [{"between": ["intermediate 2", "an adduct"], "is_a_saddle": true, "energy_kJ_per_mol": 11.5, "changing_bonds_ang": ["O–H 1.06", "O–H 1.21", "O–H 1.44", "O–H 1.20"]}, {"between": ["the reactants' complex", "intermediate 2"], "is_a_saddle": true, "energy_kJ_per_mol": 13.5, "changing_bonds_ang": ["Si–O 2.27"]}]}, "starts_in_the_search": 9263, "series": ["SiF₃ bound to a larger piece of Si or SiGe, in which what changes is the group that leaves", "SiF₃–SiH(SiH₃)₂ with each etchant"], "structures_ang": {"the separate cluster": ["F -1.877 -1.024 -1.741", "Si -0.274 -1.018 -1.811", "F 0.135 -2.561 -1.978", "F 0.072 -0.350 -3.229", "Si 0.701 0.040 0.011", "Si 0.075 -1.179 1.920", "Si -0.079 2.257 0.021", "H 2.165 -0.032 -0.237", "H 0.531 -2.586 1.795", "H -1.403 -1.144 2.047", "H 0.693 -0.558 3.118", "H 0.526 2.979 1.167", "H -1.556 2.243 0.164", "H 0.292 2.932 -1.248"], "the reactants' complex": ["F -1.539 -2.092 -1.179", "Si -1.640 -1.328 0.231", "F -2.741 -2.227 1.009", "F -0.307 -1.700 1.053", "Si -2.393 0.870 0.233", "Si -2.280 1.777 -1.930", "Si -1.270 2.105 1.889", "O 0.234 -0.079 -1.235", "O 1.153 0.930 -0.783", "O 1.951 -0.073 1.633", "O 3.488 -1.932 0.250", "O 1.899 -2.000 -1.963", "H -3.818 0.742 0.652", "H -3.409 2.732 -2.090", "H -1.009 2.510 -2.136", "H -2.420 0.707 -2.948", "H 0.012 2.645 1.382", "H -1.009 1.248 3.074", "H -2.148 3.233 2.295", "H 0.844 -0.802 -1.576", "H 1.418 0.613 0.119", "H 2.295 0.519 2.321", "H 1.201 -0.538 2.037", "H 3.004 -1.298 0.828", "H 3.512 -2.762 0.750", "H 2.521 -2.026 -1.190", "H 2.450 -1.772 -2.727"], "saddle 1": ["F 0.698 1.550 3.075", "Si 0.444 1.188 1.461", "F 0.426 2.760 1.020", "F -1.059 0.612 1.727", "Si 2.280 -0.247 1.242", "Si 1.543 -2.475 1.121", "Si 3.496 0.302 -0.686", "O -0.111 -0.439 -0.748", "O 0.078 0.953 -0.459", "O -2.660 -1.506 -0.127", "O -3.904 0.896 -0.352", "O -1.844 2.095 -1.374", "H 3.151 -0.081 2.438", "H 1.482 -2.931 -0.291", "H 2.477 -3.371 1.855", "H 0.194 -2.623 1.726", "H 3.820 1.753 -0.722", "H 2.698 -0.032 -1.895", "H 4.771 -0.462 -0.743", "H 0.352 -0.548 -1.600", "H -0.872 1.509 -0.918", "H -2.904 -2.163 -0.796", "H -1.767 -1.197 -0.387", "H -3.563 -0.034 -0.277", "H -4.677 0.845 -0.935", "H -2.689 1.652 -1.018", "H -1.858 1.995 -2.340"], "intermediate 1": ["F -1.988 -0.012 1.773", "Si -0.781 1.080 1.476", "F -0.563 2.016 2.801", "F -1.908 2.174 0.832", "Si 0.443 1.240 -0.532", "Si 0.832 3.508 -0.984", "Si -0.864 0.337 -2.259", "O 0.268 -0.622 3.375", "O 0.471 -0.093 2.024", "O -1.956 -2.576 0.559", "O 1.803 -2.342 -1.439", "O 0.586 -2.377 0.835", "H 1.750 0.525 -0.512", "H -0.451 4.207 -1.254", "H 1.495 4.178 0.168", "H 1.710 3.668 -2.175", "H -0.126 0.343 -3.551", "H -1.261 -1.064 -1.961", "H -2.104 1.142 -2.428", "H 0.998 -0.196 3.859", "H -2.219 -2.495 -0.372", "H -2.195 -1.720 0.963", "H 2.455 -3.057 -1.519", "H 2.314 -1.522 -1.543", "H 0.629 -1.450 1.264", "H 1.076 -2.355 -0.061", "H -0.414 -2.536 0.663"], "saddle 2": ["F 1.305 0.743 -0.660", "Si -0.105 0.414 -1.446", "F -0.533 2.022 -1.561", "F 0.200 0.341 -3.059", "Si 0.049 -2.021 -1.225", "Si 2.283 -2.566 -1.716", "Si -0.467 -2.891 0.885", "O -2.477 1.071 0.029", "O -1.444 -0.036 -0.530", "O 1.032 0.820 2.205", "O -0.112 4.044 0.316", "O -1.089 2.233 1.851", "H -0.819 -2.696 -2.235", "H 3.175 -2.052 -0.641", "H 2.492 -4.038 -1.811", "H 2.724 -1.959 -3.002", "H -0.077 -4.322 1.027", "H 0.256 -2.129 1.940", "H -1.924 -2.788 1.168", "H -3.135 0.450 0.390", "H -0.722 3.030 1.320", "H 1.348 0.678 1.294", "H 0.868 -0.071 2.556", "H -0.199 3.524 -0.507", "H -0.660 4.834 0.183", "H -1.689 1.731 1.184", "H -0.279 1.634 2.044"], "the products' complex": ["F -0.947 2.812 1.708", "Si -0.528 1.721 0.558", "F 1.117 1.948 1.001", "F -2.150 1.559 0.127", "Si 0.827 -0.860 1.465", "Si 2.223 -1.273 -0.380", "Si 1.997 0.060 3.285", "O -0.186 2.213 -1.008", "O -0.456 0.110 0.993", "O -2.396 -1.511 -0.032", "O -1.527 -1.477 -2.389", "O -1.231 0.895 -3.093", "H 0.197 -2.142 1.879", "H 2.823 -0.011 -0.886", "H 3.323 -2.198 0.007", "H 1.456 -1.900 -1.493", "H 1.110 0.975 4.053", "H 3.199 0.813 2.844", "H 2.450 -1.023 4.203", "H 0.745 2.430 -1.164", "H -1.829 -0.840 0.422", "H -1.908 -1.502 -1.409", "H -3.304 -1.171 0.018", "H -1.402 -0.461 -2.684", "H -0.646 -1.893 -2.374", "H -0.873 1.429 -2.331", "H -2.086 1.296 -3.320"], "intermediate 2": ["F -0.140 -2.084 -2.057", "Si 0.676 -1.324 -0.780", "F 1.552 -0.420 0.413", "F 1.975 -2.302 -0.974", "Si -1.018 -1.775 0.768", "Si -2.359 0.145 0.939", "Si -0.116 -2.295 2.869", "O 0.968 2.680 1.510", "O 1.348 1.528 2.280", "O -0.294 0.315 -4.082", "O 0.735 0.105 -1.751", "O 1.803 2.269 -1.082", "H -1.891 -2.893 0.312", "H -1.565 1.286 1.467", "H -3.508 -0.077 1.857", "H -2.894 0.534 -0.393", "H -1.179 -2.734 3.814", "H 0.562 -1.108 3.450", "H 0.882 -3.393 2.758", "H 1.496 2.998 -1.644", "H 1.404 0.816 1.600", "H -0.159 1.209 -4.438", "H -1.258 0.194 -4.070", "H -0.008 2.657 1.541", "H 0.305 0.167 -2.682", "H 1.179 1.012 -1.461", "H 1.506 2.492 -0.166"]}, "run_times": ["search by a learned potential (OrbMol-v2) plus a model of solvation (27 atoms): 550 s on 32 vCPUs (AMD EPYC).", "convergence of saddles, with the descents to their ends, by B3LYP-D4 in C-PCM water, in PySCF, 4 runs (27 atoms): 540 to 995 s each on 16 vCPUs (AMD EPYC, Intel Xeon).", "relaxation of the lowest candidates by B3LYP-D4 in C-PCM water, in PySCF, 6 runs (27 atoms): 337 to 688 s each on 16 vCPUs (AMD EPYC, Intel Xeon).", "vibrations by B3LYP-D4 in C-PCM water, in PySCF, 6 runs (27 atoms): 501 to 657 s each on 32 vCPUs (AMD EPYC, Intel Xeon).", "def2-TZVPD single points in PySCF, in four functionals in SMD water, and in ωB97M-V also in C-PCM and a vacuum, 7 runs (27 atoms): 497 to 733 s each on 8 vCPUs (AMD EPYC, Intel Xeon).", "search by a learned potential (OrbMol-v2) plus a model of solvation, 3 runs (13 to 15 atoms): 23 to 148 s each on 16 vCPUs (AMD EPYC).", "relaxation of the lowest candidates by B3LYP-D4 in C-PCM water, in PySCF, 2 runs (14 to 15 atoms): 75 to 437 s each on 8 vCPUs (AMD EPYC, Intel Xeon).", "vibrations by B3LYP-D4 in C-PCM water, in PySCF, 2 runs (14 to 15 atoms): 191 to 212 s each on 16 vCPUs (AMD EPYC, Intel Xeon).", "relaxation of the lowest candidates by B3LYP-D4 in C-PCM water, in PySCF, 3 runs (3 to 13 atoms): 17 to 130 s each on 4 vCPUs (AMD EPYC).", "vibrations by B3LYP-D4 in C-PCM water, in PySCF, 3 runs (3 to 13 atoms): 7 to 184 s each on 4 vCPUs (AMD EPYC, Intel Xeon).", "search by a learned potential (OrbMol-v2) plus a model of solvation, 2 runs (3 to 4 atoms): 10 to 60 s each on 4 vCPUs (AMD EPYC).", "def2-TZVPD single points in PySCF, in four functionals in SMD water, and in ωB97M-V also in C-PCM and a vacuum, 5 runs (3 to 15 atoms): 18 to 289 s each on 4 vCPUs (AMD EPYC, Intel Xeon)."]}